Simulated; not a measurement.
{"formula": "FeAs2O", "space_group": "Pmc2_1", "property": "magnetic ground state among collinear orders", "method": {"name": "r²SCAN+rVV10", "program": "dft", "known_error": "On insulators without a U in our tests, it told rightly whether a magnet has a net moment or is an antiferromagnet in 124 of 135, missed measured ordered moments by 0.4 μB on average, and gave an order to 9 of 22 that really have none. Its competing phases and elements may have used any of our builds. Put on one zero, their energies agreed within 0.13 meV per atom in nine of ten, but about one magnetic run in fifty ended in another state."}, "notes": ["The moments are spins alone, and a site's is that within a sphere whose radius is about 0.4 of its atom's shortest bond.", "Without a U, the gap in r²SCAN+rVV10 of a compound with moments on an open d shell can be several times too narrow."], "caution": "Some of these results are doubtful; see the notes after them.", "structure": {"cell": {"a": 3.502, "b": 7.397, "c": 5.887}, "sites": [["Fe", "2a", 0, 0.1706, 0], ["As", "2a", 0, 0.1649, 0.4225], ["As", "2b", 0.5, 0.3431, 0.6026], ["O", "2b", 0.5, 0.2324, 0.8877]], "relaxed_in": "r²SCAN+rVV10", "starting_structure": "a calculated one from the Open Quantum Materials Database"}, "values": {"magnetic_order": "antiferromagnetic", "kind_of_order_is_decided_in_this_method": true, "net_moment_μB_per_formula_unit": 0.0, "site_moments_μB": {"Fe": [3.05, -3.05]}, "list_of_orders": [{"order": "spins opposed in all of the Fe–Fe pairs at 3.52 Å, all at 3.92 Å, all at 5.67 Å and none at 7.41 Å", "energy_meV_per_magnetic_atom": -85}, {"order": "the ground state's order (spins opposed in all of the Fe–Fe pairs at 3.52 Å, all at 3.92 Å, none at 5.67 Å and all at 7.41 Å)", "energy_meV_per_magnetic_atom": -85}, {"order": "spins opposed in all of the Fe–Fe pairs at 3.52 Å, none at 3.92 Å, none at 5.67 Å and none at 7.41 Å", "energy_meV_per_magnetic_atom": -81}, {"order": "spins opposed in all of the Fe–Fe pairs at 3.52 Å, none at 3.92 Å, all at 5.67 Å and all at 7.41 Å", "energy_meV_per_magnetic_atom": -80}, {"order": "parallel spins", "energy_meV_per_magnetic_atom": 0}]}, "ground_state": {"method": "r²SCAN+rVV10", "program": "dft", "energy_above_hull_meV_per_atom": 327}, "notes_on_the_results": {"notes": ["By their coarse meshes of k-points, the list's energies can be several meV off.", "In a separate calculation of its elastic constants at 0 K, a strain lowered the structure's energy, so it came out mechanically unstable. These values are for it undistorted.", "Spins are opposed in all of the Fe–Fe pairs at 3.50 Å and in all at 3.88 Å. The spins form (110) layers 1.1 to 2.1 Å apart, two up and two down.", "This is the lowest state found from 13 collinear starts. The list's distances and energies, per Fe, are from rougher runs with fewer k-points, on the structure relaxed from parallel spins. With the two compared states relaxed and with the full k-points, this state lies 90 meV per Fe below parallel spins. The order that is lowest in the list ends 0.1 meV per Fe above this one. The list leaves out further states, from −74 up."]}}